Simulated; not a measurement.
{"formula": "La2CrPdAs2O2", "space_group": "P-4m2", "property": "magnetocrystalline anisotropy and orbital moments", "method": {"name": "r²SCAN with spin–orbit coupling, in the projected form, by second variation, summed by tetrahedra", "program": "dft", "known_error": "On 20 ferromagnetic metals in our tests, given their measured structures and orders, it had the measured easy direction for 16 and the anisotropy constant within a factor of two for 10, but another order can reverse its sign. r²SCAN has no unique form for spins that can tilt. On 60 random magnets with small cells, in the DFT code but with smearing, older PAW data and coarser k-meshes, the spin–orbit part in its multicollinear form, which we trust less, differed from the projected form's by a median of 21%, and had the other sign for 6. In the projected form, second variation came within 10% of self-consistent runs for 56 of the 58 of those that had both."}, "notes": ["The anisotropy is for 0 K, and includes the dipolar energy. We haven't tested the orbital moments against measurements.", "The remaining notes are on the crystal's structure and ground state.", "r²SCAN can give a metal moments that are too large, or that the real one lacks, and can choose the wrong order."], "structure": {"cell": {"a": 4.11, "c": 8.869}, "sites": [["La", "2g", 0, 0.5, 0.364], ["Cr", "1a", 0, 0, 0], ["Pd", "1b", 0.5, 0.5, 0], ["As", "2g", 0, 0.5, 0.8384], ["O", "1c", 0.5, 0.5, 0.5], ["O", "1d", 0, 0, 0.5]], "relaxed_in": "r²SCAN", "starting_structure": "a calculated one from the Open Quantum Materials Database"}, "values": {"anisotropy_constant_MJ_per_m3": 0.63, "anisotropy_energy_meV_per_magnetic_atom": 0.59, "easy_axis": "c", "direction_is_clear_of_the_k_point_error": true, "orbital_moments_μB": {"spins along c": {"Cr": -0.034, "Pd": 0.042, "As": 0.001}, "spins along a": {"Cr": -0.003, "Pd": 0.033, "As": 0.004}}}, "ground_state": {"method": "r²SCAN", "program": "dft", "energy_above_hull_meV_per_atom": 0, "magnetic_order": "antiferromagnetic"}, "notes_on_the_results": {"notes": ["In the calculated order, spins are parallel out to 8.22 Å, and opposed in all of the Cr–Cr pairs at 8.87 Å and in none at 9.19 Å. The real crystal's pattern can be another.", "Spin–orbit coupling is added to the collinear state by second variation. In r²SCAN the spin moments within atomic spheres are Cr ±2.90, Pd ±0.28, As ±0.21 μB.", "The easy axis is c. Spins at right angles to it, along a, cost 0.59 meV per magnetic atom more, so K = 0.63 MJ/m³, to within about 0.04 from the k-points and how they are summed.", "In meV per magnetic atom, the energy along a less that along c is made of +0.61 from spin–orbit coupling in second variation with smearing, +0.00 from removing the smearing and −0.03 from the dipolar fields between the atoms (without a sample's shape). Half the change in each element's spin–orbit energy is La +0.15, Cr +0.41, Pd +0.09, As −0.07, O +0.00. That splits what two elements cause together equally between them, and would add up to the first part if second order were exact.", "Orbital moments are means over a site's atoms, projected on orthogonalised (Löwdin) atomic orbitals, in second variation, and positive where parallel to the atom's spin.", "The dipolar part is summed over the spin density of the run without spin–orbit coupling. It leaves out each atom's field on itself, taking an atom to be all the points that lie nearest to it. With touching spheres as the atoms, it would be −0.02 meV per magnetic atom, in place of −0.03.", "In its projected form, r²SCAN sees the spin density only along the direction that is being tested, so a tilt of the spins away from that direction has no exchange field.", "The finest k-mesh has 1,944 points. The directions' energies are summed on it by tetrahedra, which have no smearing but converge more slowly with the k-mesh. The density, the spin and orbital moments and the elements' shares have a Gaussian smearing of 0.1 eV. The PAW data and the cutoff, of 594 eV, are the defaults of the DFT code."]}, "run_times": {"this_property": ["r²SCAN single point (16 atoms, 243 k-points, spin-polarised): 32 s on 8 vCPUs (Intel Xeon).", "NumPy and SciPy, dipolar sum over the spin density: 6 s on 8 vCPUs (Intel Xeon).", "r²SCAN single point with force-theorem magnetic anisotropy, continued from the converged state (16 atoms, 243 k-points, 1,944-point k-mesh for the non-self-consistent bands, spin-polarised): 6.6 min on 8 vCPUs (Intel Xeon).", "Together these used 58 vCPU-minutes."]}}